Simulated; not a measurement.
{"formula": "Cu2HgGeSe3S", "space_group": "Cm", "property": "lattice thermal conductivity", "of": {"temperature_K": 300}, "method": {"name": "the phonons' Boltzmann equation with three-phonon, four-phonon and isotope scattering but none by electrons, and wave-like tunnelling between branches, on forces from r²SCAN", "program": "The DFT code, phono3py 4.13 and FourPhonon 1.3, with our own scripts for the force constants", "known_error": "In our test of r²SCAN near 300 K on 7 crystals with such strongly damped phonons, it was typically a factor of 1.4 from the measured value, and mostly too low. None of those was a metal or a magnet, or held hydrogen."}, "notes": ["Se and S are ordered here on sites with like surroundings, over which a real sample may mix them at random. The conductivity is the ordered model's. Scattering by disorder is left out, so the disordered alloy's may be several times lower, above all where it mixes unlike masses.", "The conductivity is a mean over directions, for the perfect lattice as it is at 0 K, whether or not that survives to this temperature.", "The force constants were fitted to the forces in 178 randomly displaced supercells, without the long-range forces of Born charges, which need a gap.", "In r²SCAN the crystal has no gap, or one of under 0.1 eV. Heat that electrons carry, which is most of a good metal's, is left out, and so is their scattering of phonons. In our test, InAs, InSb and black phosphorus, whose calculated gaps are under 0.1 eV, came within 13% of their measured conductivities. Cu, TiC and θ-TaN came within 15% of the lattice's part in published calculations that have that scattering, but W was 4 times as high. Al was about 2 to 3.5 times as high as published even without it. TiN, HfN, TaC and NbC, which were checked for their high values, were 4 to 9 times as high as published lattice parts.", "The strongest bonds set the cubic forces' share, which says little of a loosely held atom.", "The carriers' medians are weighted by the heat that each mode carries, and that of the free path needn't be the product of the other two. These medians follow whichever modes still carry the heat, so more scattering can raise them.", "Branches are counted from the lowest at each wavevector.", "The phonons' mesh has 1,458 wavevectors, and a listed mode's share of the heat is that of all its equivalent wavevectors together. The modes nearest Γ also stand for the longer waves that the mesh misses, so their shares, and those of the lowest frequencies, depend on the mesh. The four-phonon rates are sampled at random, so the lifetime and share of a mode that is scattered mostly that way can be far off.", "Tunnelling between branches is in the conductivity, and is left out of the shares of the heat and of the medians.", "The grains' walls are taken to scatter every phonon. The values by axis within one grain have the bulk crystal's tunnelling.", "An element's sites are numbered in the order in which the structure lists them.", "The heat capacity and the diffusivity too are the vibrations' alone.", "The supercells' electrons are smeared by 0.2 eV, which weakens any anomaly that comes from the Fermi surface.", "Wavevectors q are in the reciprocal axes of the conventional cell.", "The values leave out spin–orbit coupling.", "The remaining notes are on the crystal's structure and ground state.", "r²SCAN puts Cu's and Ag's filled d levels too high, so such a compound's gap is typically 0.6 to 1.1 eV too narrow, and can close."], "caution": "Some of these results are doubtful; see the notes after them.", "values": {"conductivity_W_per_m_K": 1.6, "conductivity_by_axis_W_per_m_K": {"a": 1.7, "b": 1.7, "c": 1.5}, "principal_conductivities_W_per_m_K": [1.4, 1.7, 1.7], "isotopically_pure_conductivity_W_per_m_K": 1.6, "conductivity_in_100_nm_grains_W_per_m_K": 0.93, "conductivity_by_axis_within_one_100_nm_grain_W_per_m_K": {"a": 1.0, "b": 1.0, "c": 0.89}, "frequency_below_which_heat_is_carried_in_100_nm_grains_cm-1": {"50%": 31, "90%": 97}, "percent_of_heat_by_the_lowest_three_branches_in_100_nm_grains": 56, "lattice_thermal_diffusivity_mm2_per_s": 0.91, "isochoric_heat_capacity_MJ_per_m3_K": 1.76, "heat_carriers": {"median_free_path_nm": 77, "median_speed_km_per_s": 1.8, "median_lifetime_ps": 40, "percent_of_heat_capacity_that_carries_half_the_heat": 0.23}, "frequency_below_which_heat_is_carried_cm-1": {"50%": 22, "90%": 79}, "percent_of_heat_by_frequency_cm-1": {"0 to 10": 10, "10 to 20": 35, "20 to 30": 24, "30 to 40": 5, "40 to 50": 4, "50 to 60": 5, "60 to 70": 3, "70 to 80": 4, "80 to 90": 3, "90 to 100": 2, "over 100": 5}, "percent_of_heat_by_branch": {"1": 33, "2": 28, "3": 14, "4": 4, "5": 4, "6": 3, "7 to 24": 14}, "modes_that_carry_the_most_heat": [{"branch": 2, "at": "q = (0, 1/9, 0)", "equivalent_wavevectors": 2, "frequency_cm-1": 11, "speed_km_per_s": 2.3, "lifetime_ps": 260, "percent_of_heat": 4.3}, {"branch": 1, "at": "q = (1/9, 1/9, 0)", "equivalent_wavevectors": 4, "frequency_cm-1": 12, "speed_km_per_s": 2.1, "lifetime_ps": 120, "percent_of_heat": 3.5}, {"branch": 1, "at": "q = (1/9, 1/9, −1/9)", "equivalent_wavevectors": 4, "frequency_cm-1": 13, "speed_km_per_s": 2.1, "lifetime_ps": 120, "percent_of_heat": 3.5}, {"branch": 2, "at": "q = (1/9, 0, 0)", "equivalent_wavevectors": 2, "frequency_cm-1": 10, "speed_km_per_s": 1.8, "lifetime_ps": 250, "percent_of_heat": 3.4}, {"branch": 1, "at": "q = (1/9, 0, 0)", "equivalent_wavevectors": 2, "frequency_cm-1": 10, "speed_km_per_s": 1.8, "lifetime_ps": 220, "percent_of_heat": 2.9}, {"branch": 2, "at": "q = (1/9, 0, −1/9)", "equivalent_wavevectors": 2, "frequency_cm-1": 11, "speed_km_per_s": 1.9, "lifetime_ps": 170, "percent_of_heat": 2.5}, {"branch": 3, "at": "q = (0, 1/9, 0)", "equivalent_wavevectors": 2, "frequency_cm-1": 19, "speed_km_per_s": 3.9, "lifetime_ps": 47, "percent_of_heat": 2.3}, {"branch": 3, "at": "q = (0, 0, 1/9)", "equivalent_wavevectors": 2, "frequency_cm-1": 24, "speed_km_per_s": 3.2, "lifetime_ps": 54, "percent_of_heat": 2.3}], "heat_capacity_weighted_anharmonic_linewidth_percent_of_frequency": 4.4, "cubic_forces_at_classical_thermal_displacements_percent_of_harmonic": 24, "four_phonon_percent_of_heat_carrying_phonons_scattering": 19, "tunnelling_percent_of_conductivity": 6}, "structure": {"cell": {"a": 8.075, "b": 8.102, "c": 6.767, "beta": 126.16}, "sites": [["Cu", "4b", 0, 0.2353, 0], ["Hg", "2a", 0.4936, 0, 0.4832], ["Ge", "2a", 0.9997, 0, 0.481], ["Se", "2a", 0.631, 0, 0.2065], ["Se", "4b", 0.1321, 0.2291, 0.7593], ["S", "2a", 0.0923, 0, 0.2219]], "relaxed_in": "r²SCAN", "starting_structure": "a calculated one from the Open Quantum Materials Database"}, "ground_state": {"method": "r²SCAN", "program": "dft", "energy_above_hull_meV_per_atom": 11, "magnetic_order": "none"}, "notes_on_the_results": {"notes": ["The direction of the lowest principal value lies 4° from the normal to a and b.", "The conductivity would be 26% higher without four-phonon scattering, and unchanged in the relaxation-time approximation.", "Our own correction for the longest sound waves, which phono3py's mesh samples poorly, gives 17% of the conductivity.", "Tunnelling isn't calculated again for the mean values without four-phonon scattering, with one isotope of each element and in grains, but is held at 0.10 W/(m K).", "By the fitted force constants, the lowest optical mode at Γ is 36 cm⁻¹, moving the atoms mostly along a, with 52% of its kinetic energy on Hg, 24% on Cu and 23% on Se (20% on Se2); and the lowest mode of the waves that double the cell, at q = (0, 0, 1/2), is 30 cm⁻¹, moving the atoms mostly along a, with 79% of its kinetic energy on Hg and 11% on Se. Under 40 cm⁻¹ the fit can be off by tens of cm⁻¹, and can hide a weak instability.", "At 300 K its phonons are strongly damped. Heat then also shifts their frequencies, which is left out, and can change the value by a third or more.", "A separate calculation of its harmonic spectrum, by frozen waves, found no imaginary mode at its own wavevectors."]}, "run_times": {"this_property": ["Drawing of randomly displaced supercells: 2 s on 4 vCPUs (AMD EPYC).", "r²SCAN single point, 182 runs: from 17 s (24 atoms, 32 k-points) to 79 s (40 atoms, 60 k-points) on 16 vCPUs (AMD EPYC), summing to 1.7 h.", "phono3py and FourPhonon, phonon Boltzmann transport with three-phonon scattering and randomly sampled four-phonon processes, after a fit of force constants to given forces (8 atoms, 1,458 three-phonon q-points): 5.8 min on 16 vCPUs (AMD EPYC).", "Together these used 29 vCPU-hours."]}}